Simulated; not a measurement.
{"formula": "Cs2CuAmBr6", "space_group": "Fm-3m", "property": "electric field gradients and quadrupole couplings", "method": {"name": "r²SCAN+rVV10", "program": "dft", "known_error": "In our tests on 74 crystals, none a known magnet or with a U, 83 quadrupole couplings lay typically 10% from the measured ones, but small ones can be far off, and in four salts with nearly degenerate d orbitals Fe's Mössbauer splittings were mostly 1.6 to 3 times too large."}, "notes": ["The gradients are for atoms at rest. Vzz is the tensor's principal value of largest size. A coupling is the size of eQVzz/h, for the isotope's tabulated quadrupole moment Q (Stone, IAEA, INDC(NDS)-0833, 2021).", "Spin–orbit coupling is left out, which can move the gradients at and beside Am. In our tests it moved some heavy elements' by next to nothing, and Bi's in Bi₂Se₃ by over half.", "The gradients are those of the magnetic state, whose order, uneven filling of the orbitals or slight distortion can give a site a gradient or an asymmetry that the structure's symmetry forbids. Where it makes a site's atoms differ, the largest is given. An NQR line leaves out the hyperfine field of that order, which would split it.", "The remaining notes are on the crystal's structure and ground state.", "Nearly all the compounds of Am from which the hull is built are copies of like elements' compounds, so a missing competing phase is likelier than usual.", "r²SCAN binds monovalent Cu in halides too weakly against divalent Cu and the metal, by 0.3 to 0.5 eV for each Cu atom in our tests against measurement. So it makes the real CuCl, CuBr and CuI unstable, and halides with less Cu too stable.", "A partly filled 5f shell has several states in r²SCAN, and a calculation can end in one that is up to 0.1 eV per atom above the lowest, with another gap and another ranking of the magnetic orders. In our tests against measurement, r²SCAN bound trivalent americium too weakly, by about 0.8 eV for each Am atom, and tetravalent by 0.4. So it can make americium divalent where it really isn't.", "The ground state's moments on americium are the spins alone, without the orbital moments that spin–orbit coupling brings. In trivalent americium, the usual kind, the orbital moment cancels the spin, so americium may really have no moment.", "r²SCAN puts the filled 5f levels of americium too high and the empty ones too low, which can close a gap, and then makes its magnetic order unreliable.", "Without a U, r²SCAN+rVV10 can turn an insulating oxide or halide with moments into a metal.", "r²SCAN+rVV10 can give a metal moments that are too large, or that the real one lacks, and can choose the wrong order."], "caution": "Some of these results are doubtful; see the notes after them.", "structure": {"cell": {"a": 10.976}, "sites": [["Cs", "8c", 0.25, 0.25, 0.25], ["Cu", "4a", 0, 0, 0], ["Am", "4b", 0.5, 0.5, 0.5], ["Br", "24e", 0.2392, 0, 0]], "relaxed_in": "r²SCAN+rVV10", "starting_structure": "a guess, made by putting other elements into another crystal's structure, with its cell estimated from like compounds, by learned potentials and a fit to DFT's volumes"}, "values": {"sites": {"Cs": {"Vzz_1e21_V_per_m2": -0.21, "asymmetry": 0.0, "isotope": "133Cs", "quadrupole_coupling_size_MHz": 0.017, "highest_NQR_line_MHz": 0.004}, "Cu": {"Vzz_1e21_V_per_m2": -0.35, "asymmetry": 0.0, "isotope": "63Cu", "quadrupole_coupling_size_MHz": 1.88, "highest_NQR_line_MHz": 0.942}, "Am": {"Vzz_1e21_V_per_m2": null}, "Br": {"Vzz_1e21_V_per_m2": 15.7, "asymmetry": 0.04, "Vzz_axis": "along ⟨100⟩ (along its bonds to Am and Cu)", "isotope": "79Br", "quadrupole_coupling_size_MHz": 117, "highest_NQR_line_MHz": 58.5}}}, "ground_state": {"method": "r²SCAN+rVV10", "program": "dft", "energy_above_hull_meV_per_atom": 16, "magnetic_order": "ferromagnetic"}, "notes_on_the_results": {"notes": ["In 10²¹ V/m², Vzz comes out as +1.67 (asymmetry 0.00) at Am. That isn't given as a value, since the f shell may be partly filled, and this calculation can't be relied on for which of its orbitals are filled.", "Among the atoms of Br, Vzz lies along 3 different directions.", "By Löwdin's projections, Br's p orbital along the axis of Vzz holds 1.73 electrons, and the two across it 1.83 each on average. These counts move charge from anions to cations, so they compare only between sites with like neighbours, and to about 0.03 electron. In our tests an imbalance of under 0.2 electron followed the gradient poorly.", "At Cs and Cu, a coarser mesh of k-points may change the gradient by up to a quarter, or by 0.04 × 10²¹ V/m² where it is small.", "The remaining notes are on the crystal's structure and ground state.", "A distortion to a lower symmetry strains the crystal by up to 0.7% and shifts atoms by up to 0.02 Å, which is averaged out in the structure that is given."]}, "run_times": {"this_property": ["r²SCAN+rVV10 single point with electric field gradients, 2 runs (10 atoms, spin-polarised): 49 s (676 k-points) and 51 s (11×11×11 k-mesh) on 16 vCPUs (AMD EPYC).", "r²SCAN+rVV10 single point (10 atoms, 7×7×7 k-mesh, spin-polarised): 44 s on 16 vCPUs (Intel Xeon).", "Together these used 38 vCPU-minutes."]}}